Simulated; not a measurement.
{"formula": "Ti3InAl2", "space_group": "P4/mmm", "property": "Bader charges", "method": {"name": "r²SCAN, with Bader's analysis of the density", "program": "our DFT code", "known_error": "In our tests on over 100 crystals, our DFT code's and VASP's mean charges of an element differed by 0.01 e in the median, and by about 0.3 e at most, in perchlorates, where our DFT code's match a calculation with all the electrons."}, "notes": ["A Bader charge is not an oxidation state: in a salt it's usually smaller, and in an alloy it also counts how the atoms share the space.", "Our own script averages the atoms' charges, and gives any maximum of the density on a bond between two like atoms of a non-metal or metalloid to those atoms.", "Electrons between the atoms, as in an electride, count as an atom's unless the density has a maximum there."], "structure": {"cell": {"a": 2.883, "c": 12.278}, "sites": [["Ti", "1a", 0, 0, 0], ["Ti", "2g", 0, 0, 0.3161], ["In", "1d", 0.5, 0.5, 0.5], ["Al", "2h", 0.5, 0.5, 0.1597]], "relaxed_in": "r²SCAN", "starting_structure": "a calculated one from the Alexandria database"}, "values": {"mean_charges_e": {"Ti": 0.77, "In": -0.78, "Al": -0.76}, "mean_basin_volumes_Å3": {"Ti": 13.4, "In": 23.4, "Al": 19.2}}, "ground_state": {"method": "r²SCAN", "program": "our DFT code", "energy_above_hull_meV_per_atom": 4, "magnetic_order": "none"}, "run_times": {"this_property": ["Our DFT code, r²SCAN single point with Bader charges (6 atoms, 968 k-points): 18 s on 4 vCPUs (AMD EPYC)."]}}